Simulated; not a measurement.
{"material": "amorphous Ta₅₈Pb₄₂ oxide", "family": "optical oxide films and glasses", "design": {"base": "Ta", "second": "Pb", "second_percent": 42, "third": null, "third_percent": 0, "fourth": null, "fourth_percent": 0}, "nominal_atomic_percent": {"O": 65.16, "Pb": 14.63, "Ta": 20.21}, "method": "One cell of this glass, which learned potentials quenched from the melt and DFT then relaxed. One cell's values scatter about the glass's. Springs kept the hot anions from pairing. So fast a quench leaves more disorder than a real glass has, and the composition may really crystallise or unmix. VASP then calculated the cells in r²SCAN+rVV10 at one k-point, without spin. A learned potential proposes how the ions follow a strain or a field, and directions in which it slides are pinned. That can leave one cell's modulus a fifth too high. The moduli are Voigt's averages, an upper bound. Neighbours are counted within 1.32 times the cation's usual distance to its three nearest anions, and their means are over the cations. The mean bond length averages each kind of bond's median. The formation energy is from the elements' crystals and molecules, with no correction. The electrons' responses are plain r²SCAN's. The spectrum is of independent electrons on a finer mesh, with the empty bands raised by HSE06's shift. Tauc's line is fitted where α is 30,000 to 200,000 per cm, and no gap is given where it ends well below the cells' lowest transitions. The index is at 633 nm, from ε∞ in a finite field, with that spectrum's dispersion.", "check_against_measurements": {"summary": "Against measurements on dense films and bulk glasses of oxides and oxynitrides, this method's mean error, and its root-mean-square error in a change, were: density 1% low and 5% (45 cases); Young's modulus 18% low and 21% (29 cases); index 1% high and 3% (34 cases); dielectric constant κ 3% low and 37% (76 cases); Tauc gap 13% low and 23% (31 cases, and 1 with no value). Over amorphous materials of all sorts, they were 1% high and 2% for 50 bond lengths, and 1% high and 13% for 53 coordination numbers. No formation energy or thermal conductivity was compared.", "properties": {"density": {"bar": "met", "least_change_taken_as_resolved": "12%"}, "Young's modulus": {"bar": "missed, with an error in a change of 21% (23% among films), against a bar of 11% and 64% for predicting no change", "least_change_taken_as_resolved": "26%"}, "refractive index": {"bar": "missed, with an error in a change of 4.1% among films, against a bar of 3.5% and 19% for predicting no change", "least_change_taken_as_resolved": "7%"}, "dielectric constant κ": {"bar": "missed, with an error in a change of 37% (45% among films), against a bar of 15% and 90% for predicting no change", "least_change_taken_as_resolved": "57%"}, "Tauc gap": {"bar": "missed, with an error in a change of 23%, against a bar of 9% and 39% for predicting no change", "least_change_taken_as_resolved": "26%"}, "mean bond length": {"bar": "missed, with an error in a change of 2.7% among films, against a bar of 2% and 22% for predicting no change", "least_change_taken_as_resolved": "4%"}, "mean coordination number": {"bar": "missed, with an error in a change of 13% (15% among films), against a bar of 10% and 69% for predicting no change", "least_change_taken_as_resolved": "17%"}}}, "atoms_in_the_cell": {"O": 64, "Pb": 14, "Ta": 20}, "density_g_per_cm3": 8.406, "youngs_modulus_gpa": 59.207, "mean_coordination": 5.912, "mean_bond_length_angstrom": 2.221, "formation_energy_ev_per_atom": -2.593, "static_dielectric_constant": 25.083, "refractive_index": 2.267, "tauc_gap_ev": 4.131, "bulk_modulus_gpa": 39.935, "shear_modulus_gpa": 23.628, "electronic_dielectric_constant": 4.892, "hse06_gap_between_levels_at_gamma_ev": 4.026, "failures": [], "structure_from_the_learned_potential": {"cubic_cell_side_angstrom": 11.828, "positions_angstrom": {"O": [[2.028, 0.754, 5.592], [4.179, 2.073, 7.018], [10.496, 10.778, 4.5], [3.717, 0.967, 9.65], [5.934, 2.635, 1.943], [8.822, 0.381, 7.846], [4.551, 0.955, 0.382], [0.61, 5.465, 7.545], [2.112, 8.548, 2.101], [1.772, 7.882, 7.878], [10.653, 5.541, 2.593], [6.793, 2.414, 7.543], [11.13, 10.217, 8.165], [5.729, 6.371, 5.705], [6.381, 5.785, 11.372], [9.639, 11.507, 10.13], [2.099, 11.114, 11.422], [4.06, 7.76, 0.209], [11.003, 7.707, 6.148], [6.738, 3.317, 11.589], [6.51, 1.474, 4.863], [6.292, 7.957, 1.991], [2.265, 1.368, 1.468], [8.053, 6.527, 4.035], [9.011, 1.886, 5.696], [5.258, 3.414, 9.402], [8.03, 5.325, 1.545], [7.457, 10.952, 5.808], [0.846, 3.518, 2.499], [6.512, 5.859, 8.447], [1.109, 11.708, 3.345], [1.711, 2.478, 10.88], [6.329, 8.784, 4.515], [0.851, 3.377, 5.449], [11.272, 9.08, 11.54], [4.659, 10.038, 2.234], [3.559, 3.104, 4.591], [1.868, 2.864, 7.803], [4.33, 4.74, 0.858], [11.334, 4.312, 9.936], [8.359, 1.25, 0.498], [11.209, 1.255, 1.228], [5.976, 0.064, 7.743], [2.197, 4.667, 9.649], [5.416, 8.535, 7.428], [6.473, 0.12, 1.935], [0.872, 10.009, 6.028], [8.458, 4.346, 9.827], [8.6, 3.281, 3.022], [10.109, 4.36, 5.03], [7.189, 10.031, 0.103], [6.413, 0.927, 10.27], [8.279, 9.945, 2.76], [11.039, 7.703, 8.896], [3.525, 5.576, 6.947], [1.485, 7.131, 10.681], [11.321, 1.601, 4.177], [5.955, 5.098, 3.16], [11.775, 1.303, 9.373], [4.241, 7.109, 3.4], [10.265, 6.323, 11.476], [10.936, 3.144, 7.601], [3.938, 6.868, 9.073], [11.31, 0.735, 6.635]], "Pb": [[2.23, 4.965, 0.092], [9.819, 4.017, 11.731], [8.829, 9.241, 4.923], [0.834, 10.19, 1.382], [5.646, 3.613, 5.293], [7.419, 10.833, 9.49], [3.208, 8.698, 10.208], [10.208, 5.364, 7.965], [4.363, 0.971, 2.823], [0.748, 5.197, 3.919], [9.741, 11.318, 0.527], [7.989, 7.228, 0.346], [5.271, 10.251, 5.916], [8.479, 1.102, 3.359]], "Ta": [[6.541, 1.458, 0.305], [6.053, 4.471, 1.379], [6.654, 4.602, 9.941], [9.072, 5.025, 3.332], [0.748, 3.068, 9.273], [6.675, 9.982, 1.859], [2.832, 0.963, 11.386], [2.216, 5.969, 8.252], [10.57, 0.119, 8.513], [6.142, 7.017, 3.952], [0.219, 11.536, 5.078], [11.467, 7.496, 10.688], [5.126, 6.731, 7.522], [3.931, 8.298, 1.969], [7.467, 0.964, 6.475], [2.492, 2.451, 6.006], [5.171, 1.664, 8.561], [0.622, 1.671, 2.472], [0.151, 8.688, 7.266], [10.777, 2.716, 5.788]]}}, "structure_relaxed_by_dft": {"cubic_cell_side_angstrom": 11.422, "positions_angstrom": {"O": [[1.859, 0.753, 5.481], [3.873, 2.062, 7.056], [10.079, 10.851, 3.617], [3.38, 0.393, 9.287], [5.818, 2.387, 1.913], [8.565, 0.598, 7.712], [4.276, 0.664, 0.366], [0.068, 5.395, 8.145], [2.125, 6.76, 1.781], [1.29, 7.258, 6.629], [10.544, 5.789, 2.444], [6.416, 2.548, 7.711], [0.082, 10.49, 7.873], [6.074, 6.34, 5.674], [6.202, 5.215, 10.896], [9.69, 10.974, 9.701], [1.329, 11.113, 11.199], [4.163, 7.259, 11.227], [9.79, 8.124, 6.809], [6.716, 2.869, 11.217], [5.839, 1.541, 5.003], [6.121, 7.316, 1.793], [2.348, 1.997, 1.268], [8.181, 6.68, 3.758], [8.418, 2.271, 5.518], [4.686, 2.979, 9.59], [8.015, 5.271, 1.175], [7.357, 10.825, 5.492], [1.042, 3.822, 2.488], [6.102, 5.565, 8.345], [1.23, 0.247, 3.043], [1.736, 2.605, 10.163], [6.222, 8.674, 4.001], [0.736, 3.55, 5.614], [11.121, 7.416, 0.185], [4.204, 8.993, 2.033], [3.138, 3.215, 4.755], [0.897, 1.768, 7.783], [4.49, 4.959, 1.407], [11.297, 4.525, 10.494], [8.122, 0.736, 0.717], [10.88, 1.564, 1.022], [5.775, 0.026, 7.469], [2.083, 4.018, 7.898], [5.685, 8.507, 7.184], [6.001, 11.294, 2.376], [0.438, 9.617, 5.364], [8.24, 3.943, 9.189], [8.863, 3.235, 2.46], [9.638, 4.513, 4.807], [6.32, 10.116, 0.106], [6.245, 0.721, 9.904], [8.082, 9.306, 2.133], [0.234, 8.062, 8.942], [3.596, 5.674, 6.581], [1.823, 6.233, 9.792], [10.958, 1.95, 3.938], [6.565, 4.783, 3.195], [10.635, 1.982, 9.582], [4.326, 6.467, 3.551], [9.327, 6.481, 9.57], [10.289, 3.279, 7.435], [3.521, 7.32, 8.349], [10.598, 0.848, 6.122]], "Pb": [[2.216, 4.496, 0.391], [9.301, 3.049, 11.378], [8.704, 9.098, 4.461], [0.163, 7.743, 2.298], [5.254, 3.705, 5.517], [7.471, 10.316, 9.119], [2.734, 8.538, 10.146], [8.992, 5.507, 7.511], [4.141, 1.179, 3.1], [1.91, 5.101, 4.165], [10.315, 10.76, 0.414], [7.594, 7.01, 11.223], [5.124, 10.031, 5.6], [8.244, 1.09, 3.126]], "Ta": [[6.244, 0.893, 0.44], [6.2, 4.24, 1.308], [6.425, 3.935, 9.445], [8.972, 5.052, 3.0], [0.391, 3.429, 8.874], [6.253, 9.447, 1.866], [2.527, 1.012, 10.954], [2.059, 6.002, 7.838], [10.436, 0.616, 8.223], [6.215, 6.733, 3.824], [0.14, 11.344, 4.641], [11.152, 6.508, 10.006], [5.082, 6.759, 7.305], [3.989, 7.161, 1.662], [7.142, 1.097, 6.359], [2.142, 2.352, 6.325], [4.843, 1.356, 8.577], [0.691, 1.97, 2.308], [0.03, 8.716, 7.11], [10.277, 2.899, 5.56]]}}, "run_times": ["melt and quench on the learned potential PET-MAD-S 1.6, 6 runs (98 to 100 atoms): 4,216 to 4,861 s each on 4 vCPUs (Intel Xeon).", "r²SCAN+rVV10 relaxation in VASP, 6 runs (98 to 100 atoms): 735 to 2,978 s each on 16 vCPUs (AMD EPYC, Intel Xeon).", "r²SCAN response to a field in VASP, 4 runs (98 to 100 atoms): 1,549 to 3,032 s each on 16 vCPUs (AMD EPYC, Intel Xeon).", "r²SCAN response to a field in VASP (again, by damped steps, as the Born charges had missed their sum rule), 3 runs (98 to 100 atoms): 2,818 to 3,633 s each on 16 vCPUs (AMD EPYC, Intel Xeon).", "r²SCAN+rVV10 force constants in VASP, 4 runs (98 to 100 atoms): 520 to 1,569 s each on 16 vCPUs (AMD EPYC, Intel Xeon).", "r²SCAN+rVV10 elastic constants in VASP, 6 runs (98 to 100 atoms): 946 to 1,973 s each on 16 vCPUs (AMD EPYC, Intel Xeon).", "HSE06 levels in VASP, 4 runs (98 to 100 atoms): 266 to 353 s each on 16 vCPUs (AMD EPYC, Intel Xeon).", "r²SCAN optical spectrum in VASP, 4 runs (98 to 100 atoms): 667 to 1,226 s each on 16 vCPUs (AMD EPYC, Intel Xeon).", "r²SCAN response to a field in VASP (again, by damped steps, as the Born charges had missed their sum rule), with no result: 3,045 s on 16 vCPUs (Intel Xeon)."]}